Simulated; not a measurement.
{"property": "capture of carriers at a defect's level", "host": "monoclinic HfO₂", "formula": "HfO2", "space_group": "P2_1/c", "defect": "Y on a site of Hf next to Y on a site of Hf", "symbol": "Y_Hf–Y_Hf", "level": "(0/-1)", "method": "Every value is calculated by DFT, and not measured, in our plane-wave PAW DFT code. Each is under its method's name: the screened hybrid HSE06; DD-r²SCAN, which is r²SCAN with a share of 1/ε∞ = 0.22 of unscreened exact exchange; the middle-range hybrid HISS; or plain r²SCAN, whose gap is too narrow. The cell has 144 sites, on r²SCAN's lattice, with one mean-value k-point and smooth cutoffs centred on 510 eV (HSE06 and HISS) and 540 eV (DD-r²SCAN and r²SCAN). Each charge's start came from a search of many sites, shapes and spins in r²SCAN and HSE06, on an earlier build, or from further HSE06 relaxations that bettered it. HSE06 relaxed those starts. To find two states that a downhill path joins, one charge's structure is then given the other charge and relaxed. Each method relaxed both states at those spins, and followed each along the line through the minima, with closed shells kept unpolarised. Lower electronic states were searched for at both minima's structures, and not at the other points. The points take a looser SCF tolerance than the default, which moved a test's energy by under 0.2 meV. Where the carrier leaves its orbital on the defect, the difference of the two curves is extended as a straight line. Levels have Kumagai and Oba's correction (Phys. Rev. B 89, 195205), and count from that method's own band edges. The ions beyond the cell are added, as a second vibration that a point charge displaces, to the relaxation energies, Huang–Rhys factors, light, barriers and cross-sections. Cross-sections follow Alkauskas, Yan and Van de Walle (Phys. Rev. B 90, 075202), on each method's anharmonic curves. All take HSE06's electron–phonon coupling with the bands within 26 meV of the edge, uncorrected for the cell's charge, and a point charge's Sommerfeld factor at HSE06's harmonic mean mass. That analysis is by our own code. There is no spin–orbit coupling, dispersion term, vibrational entropy or narrowing of the gap by vibrations.", "lab_check": {"result": "This kind missed most of the marks that were set before it was compared with measurements. Only its levels passed. The figures are HSE06's, mostly for Si, Ge and GaN, and no gate oxide or silicon nitride was checked.", "levels": "Passed in HSE06 and DD-r²SCAN, and missed in the other two. 55 of 57 were found, and missed by 0.13 eV on average (10% of the gap), and by up to 0.67. DD-r²SCAN's missed by 0.13, HISS's by 0.18 and r²SCAN's by 0.28. Differences within a host missed by 0.14 eV, which is 90% of their mean size, though those over 0.2 eV had the right sign in 93% of pairs. The only three in oxides (Ga₂O₃ and ZnO) were all about 0.4 eV too shallow (34 to 71% of their depth). HSE06's gaps of GaN and AlN are 8% too narrow, and the other hybrids' 5 to 16% too wide. Oxides' gaps may be further off.", "relaxation_energies": "Missed. 20 were too large by 0.17 eV on average (53% of the measured mean), as an offset and not a factor, and the other hybrids' were larger still. In GaN about 0.07 eV of that comes from how the measured ones are defined. Changes within a host were good to 28%, and those over 0.1 eV had the right sign in 96% of pairs. Ten phonon energies were 37% too low, largely as they leave out the ions beyond the cell.", "light": "Missed. All 16 energies were too low, by 0.45 eV on average (17%; DD-r²SCAN's missed by 12% and HISS's by 11%) and by up to 1.3 in ZnO, though changes over 0.2 eV within a host all had the right sign. Ten widths in GaN were within 11% on average, but their order was unreliable.", "cross_sections": "Missed badly. 30 of 44 got a value. The 16 that release under three times their relaxation energy were off by a median factor of 10, and by up to 10⁵. The other 14 were off by a median factor of about 6,000, and by up to 10¹⁰ or more, nearly all too low, as were all 7 at attractive centres.", "barriers": "Missed. The cross-sections' own had a value for only 11, which missed by 0.02 eV on average, or as much as their size. Of the 16 classical barriers on the curves, 8 were under 0.1 eV, and the rest were 0.12 to 2.3 eV. So a high barrier or a small cross-section here doesn't show that the real capture is slow."}, "known_error": "A random sample, of 69 levels of 25 defects, was repeated in HSE06 in a cell about twice as large, at one k-point. In gaps over 2 eV the levels moved by 0.3% of the gap on average, the relaxation energies by 1.5% of their mean and the barriers by 5% of theirs. In narrower gaps those were 1.3%, 7% and 27%, the last mostly in a few cases. Cross-sections typically moved under twofold, but at worst by over 10⁵ (in Ge). By the later, fuller set of those repeats, about one in nine distances between the minima, and one in seven Huang–Rhys factors, moved by 10% or more. Searching 26 crossings in all coordinates changed their barriers by about 20% of their mean, and lowered 5 by over 0.1 eV. In a small cell, VASP's HSE06 repeated 172 sums of the two relaxation energies to 0.3% of their mean in the wider gaps, and to 0.5% in the narrower. In one more it ended in another electronic state, and was 55% higher. A barrier that rests on an extended curve is rough. Searching 61 defects again, with three times the random moves, found a lower state at 7 of their 183 stable charges (4%).", "definitions": "Q is the mass-weighted distance along the straight line from the higher charge's minimum (x = 0) to the lower's (x = 1). A charge's relaxation energy is its energy at the other's structure above its own minimum. Its phonon energy is from the cell's curvature along Q about that minimum, and its Huang–Rhys factor counts the phonons in its relaxation. A barrier on the curves is the least classical energy at which the two states meet, with the carrier at its band's edge. Tunnelling or a crossing off the line can make a real activation energy far lower, and a repulsive centre's field adds to it. Marcus's is (released − λ)²/4λ, for the mean relaxation energy λ, where the two are within twofold. A capture is inverted if it releases more than the final charge's relaxation energy. Light's energies are vertical ones, between the level and that band's edge. They're given where they lie in the gap and both charges keep the carrier on the defect, and don't show that it glows. A width is at half height, for a Gaussian. It takes one vibration along the line for all those in the cell, and so is narrower than they would give wherever soft and stiff ones both take part. A cross-section is for direct capture by many phonons alone, into one final structure, and is the coefficient over √(3kT/m), with the density-of-states mass. It leaves out capture through excited or hydrogen-like states, other vibrations, Auger capture and light, so a real one can be far larger. The carrier is taken to be in its band, though many oxides trap holes by themselves. A host's atom between the sites, with an empty site beside it, has sometimes just swung aside by about 1 Å, with its bonds whole. A small v is a vacancy.", "notes_with_values_in_HSE06_unless_they_name_another_method": ["In this host HSE06 traps a hole with no defect, about 0.11 eV from its band's edge. So a defect binds one only by as much as its level is deeper than that.", "Some of these results are doubtful; see the notes after them."], "band_gap_eV": {"HSE06": 5.72, "DD-r²SCAN": 6.58, "HISS": 6.58, "r²SCAN": 4.59}, "level_above_valence_band_eV": {"HSE06": 1.71, "DD-r²SCAN": 1.91, "HISS": 2.15, "r²SCAN": 0.6}, "distance_between_the_minima_u½Å": {"HSE06": 8.7, "DD-r²SCAN": 7.87, "HISS": 7.8, "r²SCAN": 8.08}, "longest_move_of_an_atom_Å": {"HSE06": 1.88, "DD-r²SCAN": 1.61, "HISS": 1.6, "r²SCAN": 1.56}, "part_of_each_relaxation_energy_from_ions_beyond_the_cell_eV": 0.28, "states": [{"charge": 0, "net_spin_μB": 0, "structure_in_HSE06": "One O lies between the sites, with 1 O at 1.45 Å, 2 Y at 2.27 to 2.42 Å and 1 Hf at 2.35 Å. One Y lies on a 7-fold site of Hf, with 7 O at 2.16 to 2.42 Å. One Y lies on a 7-fold site of Hf, with 7 O at 2.16 to 2.31 Å. A 3-fold site of O is empty, 1.52 Å from the O, 2.07 Å from the Y and 2.19 Å from the Y.", "relaxation_is_a_rough_one_from_an_extended_curve_in": "HSE06, DD-r²SCAN and r²SCAN", "relaxation_energy_eV": {"HSE06": 2.59, "DD-r²SCAN": 3.03}, "phonon_energy_meV": {"HSE06": 51, "DD-r²SCAN": 57, "r²SCAN": 55}, "Huang_Rhys_factor": {"HSE06": 48.0, "DD-r²SCAN": 51.0, "r²SCAN": 68.0}}, {"charge": -1, "net_spin_μB": 1, "structure_in_HSE06": "One Y lies on a 7-fold site of Hf, with 7 O at 2.16 to 2.32 Å. One Y lies on a 7-fold site of Hf, with 7 O at 2.17 to 2.37 Å. Those two atoms are 4.09 Å apart.", "relaxation_energy_eV": {"HSE06": 3.98, "DD-r²SCAN": 4.25, "HISS": 4.36, "r²SCAN": 4.02}, "phonon_energy_meV": {"HSE06": 37, "DD-r²SCAN": 41, "r²SCAN": 53}, "Huang_Rhys_factor": {"HSE06": 100.0, "DD-r²SCAN": 99.0, "r²SCAN": 74.0}}], "electron_capture": {"reaction": "Y_Hf–Y_Hf(0) + e⁻ → Y_Hf–Y_Hf(-1)", "centre": "neutral", "energy_released_eV": {"HSE06": 4.01, "DD-r²SCAN": 4.67, "HISS": 4.42, "r²SCAN": 3.99}, "barrier_rests_on_an_extended_curve_in": "HSE06, DD-r²SCAN and r²SCAN", "barrier_on_the_curves_eV": {"HSE06": 0.02, "DD-r²SCAN": 0.0, "r²SCAN": 0.01}, "Marcus's_barrier_eV": {"HSE06": 0.04, "DD-r²SCAN": 0.07, "r²SCAN": 0.0}, "emitted_light_eV": {"DD-r²SCAN": 0.42, "HISS": 0.06}, "no_cross_section": "No usable electron–phonon coupling was obtained."}, "hole_capture": {"reaction": "Y_Hf–Y_Hf(-1) + h⁺ → Y_Hf–Y_Hf(0)", "centre": "attractive", "energy_released_eV": {"HSE06": 1.71, "DD-r²SCAN": 1.91, "HISS": 2.15, "r²SCAN": 0.6}, "barrier_rests_on_an_extended_curve_in": "HSE06 and DD-r²SCAN", "Marcus's_barrier_eV": {"HSE06": 0.19, "DD-r²SCAN": 0.21, "r²SCAN": 0.71}, "absorbed_light_that_frees_the_carrier_eV": {"HSE06": 5.69, "DD-r²SCAN": 6.16, "HISS": 6.51}, "doubts_on_the_cross_section": "The coupling was taken at a minimum beyond the stretch over which the curves follow one orbital, so it may be another orbital's. An attractive centre often captures much faster through its hydrogen-like states.", "direct_multiphonon_cross_section_at_300_K_cm²": {"HSE06": 5.7e-23}, "in_HSE06": {"coupling_eV_per_u½Å": 0.012, "coupling_taken_at": "Y_Hf–Y_Hf(0)", "Sommerfeld_factor_at_300_K": 15.0, "coefficient_at_300_K_cm³_per_s": 3.7e-16, "cross_section_cm²": {"150 K": "under 1e-24", "450 K": 6.9e-20}, "its_activation_energy_near_300_K_eV": 0.56}}, "agreement_between_methods": {"the_level_lies": {"in the gap's lower half": "HSE06, DD-r²SCAN, HISS and r²SCAN"}, "the_lower_barrier_on_the_curves_is": {"the electron's": "HSE06, DD-r²SCAN and r²SCAN"}, "the_electron's_capture_is": {"inverted": "HSE06 and DD-r²SCAN", "not inverted": "r²SCAN"}, "the_hole's_capture_is": {"not inverted": "HSE06, DD-r²SCAN and r²SCAN"}, "range_of_λ_among_the_hybrids_as_percent_of_its_mean": 10}, "atoms_in_HSE06": {"orbital_that_takes_the_carrier": "By Löwdin's projections at x = 0.5 and one k-point, which can make like atoms differ, it has 39% on O1 (mostly p) and 31% on O2 (mostly p), and 5% on the half of the atoms that is furthest from the defect.", "bonds_and_near_distances_that_change_most_Å_from_0_to_-1": ["O1–O13 4.18 → 2.34", "Hf2–O1 2.352 → 4.118", "Hf1–O1 3.647 → 2.112", "O2–O1 1.449 → 2.973", "O1–Y1 2.418 → 2.203", "Hf2–O2 2.139 → 2.018", "Hf3–O2 2.175 → 2.059"], "columns": "atom | place at x = 0, in Å from the defect's middle | move to x = 1, in Å | moments at x = 0 and 1, in μB | Bader charges likewise", "nearest_atoms": ["O1 | 0.30 0.31 -0.85 | -0.35 -0.42 1.80 | 0.00 0.66 | -0.73 -0.94", "Y1 | -1.67 1.15 0.28 | -0.06 0.04 0.10 | 0.00 0.01 | 2.26 2.25", "Y2 | 1.30 -1.57 -0.06 | 0.00 0.06 -0.01 | 0.00 0.01 | 2.24 2.26", "O2 | 0.34 -0.64 -1.94 | 0.06 0.02 0.00 | 0.00 0.02 | -0.77 -1.37", "O3 | -0.47 2.83 -0.36 | 0.06 -0.13 -0.05 | 0.00 0.01 | -1.35 -1.37", "O4 | -0.67 -2.43 -0.34 | 0.11 -0.14 -0.09 | 0.00 0.00 | -1.39 -1.37", "O5 | 1.99 -2.98 1.43 | -0.01 0.00 -0.01 | 0.00 0.00 | -1.41 -1.42", "O6 | 2.40 -3.02 -1.30 | 0.02 -0.02 -0.01 | 0.00 0.00 | -1.41 -1.41", "O7 | -2.42 -0.38 -1.14 | 0.03 0.03 0.02 | 0.00 0.00 | -1.40 -1.41", "O8 | -0.82 1.77 2.25 | -0.03 0.14 0.10 | 0.00 0.01 | -1.38 -1.37", "O9 | -2.82 2.26 -1.33 | -0.02 0.03 0.00 | 0.00 0.00 | -1.41 -1.42", "O10 | -3.26 2.33 1.39 | -0.05 0.04 0.03 | 0.00 0.00 | -1.41 -1.42", "O11 | 2.23 -0.31 1.59 | 0.21 -0.01 0.03 | 0.00 0.00 | -1.43 -1.42", "O12 | 2.88 -0.26 -1.13 | 0.00 0.01 0.01 | 0.00 0.00 | -1.41 -1.42", "Hf1 | 0.90 0.85 2.71 | -0.03 -0.03 -0.10 | 0.00 0.00 | 2.72 2.76", "Hf2 | 1.71 0.84 -2.65 | -0.03 -0.09 -0.03 | 0.00 0.00 | 2.77 2.76", "O13 | -0.31 -0.77 3.14 | -0.07 0.04 0.04 | 0.00 0.23 | -1.39 -1.24", "Hf3 | -1.40 -1.91 -2.25 | 0.16 0.08 0.01 | 0.00 0.00 | 2.75 2.77"]}, "curves_in_HSE06": {"columns": "x | Q in u½Å | the cell's energy in eV above its own minimum, of Y_Hf–Y_Hf(0) | of Y_Hf–Y_Hf(-1). Brackets mark a point that the curve leaves out, as one charge's electrons are changing their state there or before it, and a dash one that wasn't obtained.", "points": ["-0.29 | -2.53 | 2.605 | (6.248)", "-0.22 | -1.90 | 1.414 | (5.142)", "-0.15 | -1.29 | 0.618 | (4.405)", "-0.08 | -0.72 | 0.182 | (3.992)", "0.00 | 0.00 | 0.000 | (3.694)", "0.10 | 0.87 | 0.218 | 2.988", "0.20 | 1.74 | 0.762 | 2.080", "0.30 | 2.61 | 1.464 | 1.450", "0.40 | 3.48 | 2.148 | 1.092", "0.50 | 4.35 | 2.633 | 0.898", "0.60 | 5.22 | 2.816 | 0.764", "0.70 | 6.09 | 2.745 | 0.598", "0.80 | 6.96 | (2.543) | 0.341", "0.90 | 7.83 | (2.339) | 0.101", "1.00 | 8.70 | (2.266) | 0.000", "1.12 | 9.77 | (2.436) | 0.216", "1.20 | 10.44 | (2.677) | 0.635", "1.28 | 11.16 | (2.979) | 1.438", "1.36 | 11.86 | – | 2.642"]}, "host_crystal": {"primitive_cell_Å": ["5.1136 0.0000 -0.0068", "0.0000 5.1816 0.0000", "-0.8647 0.0000 5.2237"], "supercell_matrix": [[-1, 2, -1], [1, 2, 1], [2, -1, -1]], "nearest_image_Å": 12.4, "means_over_directions_in_r²SCAN": {"optical_permittivity": 4.55, "static_permittivity": 17.6, "mean_longitudinal_optical_phonon_meV": 83}, "masses_of_one_band_and_valley_in_HSE06": {"electron": {"density_of_states": 1.6, "harmonic_mean": 1.3}, "hole": {"density_of_states": 3.1, "harmonic_mean": 2.7}}}, "notes_on_the_results": {"notes_with_values_in_HSE06_unless_they_name_another_method": ["This Y_Hf–Y_Hf(-1) lies 0.13 eV above the lowest that was found at that charge, and so is metastable. The level between the two charges' lowest states is at 1.58 eV from the valence band's edge.", "Y_Hf–Y_Hf(-1) is never the lowest charge (a negative U), by at least 0.38 eV: 0 and -2 are equal at 1.20 eV from the valence band's edge.", "The search for starts, in HSE06 or r²SCAN, met a state a little under its own lowest Y_Hf–Y_Hf(-1), at this charge or another, in which the host had rearranged further or another defect had formed. That state wasn't taken as a start.", "In HSE06, DD-r²SCAN and r²SCAN the carrier changes its orbital on the defect between the minima. The curves keep to one orbital, so barriers beyond that change are less sure.", "In HSE06 and DD-r²SCAN a curve has a hump between the minima, so the straight line is a poor path, and its barriers, phonon energies and cross-sections may be far off.", "In DD-r²SCAN, HISS and r²SCAN an atom ended over 0.25 Å from its start, so the values are for another structure than HSE06's.", "In HISS the two states didn't keep one localised orbital and their own minima along the line, so there are no curves.", "In r²SCAN an atom moves by over 0.6 Å, so one straight vibration describes the change only roughly."]}, "run_times": ["HSE06 relaxation and search for lower electronic states in our DFT code, 4 runs (144 atoms): 26 to 259 s each on one H100.", "HSE06 in our DFT code: both charges' relaxations, the points of both curves, and the searches for lower electronic states (144 atoms): 399 s on one H100.", "HSE06 relaxation of the perfect supercell, and band edges in the primitive cell, in our DFT code (144 atoms): 19 s on one H200.", "HSE06 electron–phonon couplings with the band edges in our DFT code (144 atoms): 70 s on one H100.", "DD-r²SCAN in our DFT code: both charges' relaxations, the points of both curves, and the searches for lower electronic states (144 atoms): 525 s on one H100.", "DD-r²SCAN relaxation of the perfect supercell, and band edges in the primitive cell, in our DFT code (144 atoms): 17 s on one H200.", "HISS in our DFT code: both charges' relaxations, the points of both curves, and the searches for lower electronic states (144 atoms): 462 s on one H100.", "HISS relaxation of the perfect supercell, and band edges in the primitive cell, in our DFT code (144 atoms): 49 s on one H200.", "r²SCAN in our DFT code: both charges' relaxations, the points of both curves, and the searches for lower electronic states (144 atoms): 3,477 s on 32 vCPUs (AMD EPYC 9755).", "r²SCAN relaxation of the perfect supercell, and band edges in the primitive cell, in our DFT code (144 atoms): 20 s on 32 vCPUs (AMD EPYC)."]}